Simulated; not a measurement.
{"fragment": "CH2CCH2", "formula": "C3H4", "covered_by": "Si*, 24 in the cell, or 15.3 a nm²", "face": "IrSi(011)", "about": "Part of a network of reactions for the thermal atomic layer deposition of IrSi on itself. The slab was cut from the crystal at rev-vdW-DF2's lattice (a = 5.556, b = 3.295, c = 6.265 Å), and is 7.4 Å thick, with its lowest 50% of atoms held and Si outermost. In rev-vdW-DF2 it had the lowest surface energy, by only 1 to 3%, of 38 endings of 9 low-index faces that aren't polar, each in its smallest cell, at chemical potentials midway between those of the film's equilibria with its two neighbouring solids. In rev-vdW-DF2's tests of this slab with Cl, CO and an adatom, a finer k-mesh than the energies' moved an energy of adsorption by up to 0.03 eV (1.6%), and more held layers by 0.07 eV (4.1%), where the percentages are of those energies' mean size.", "method": "Plane-wave PAW DFT in our DFT code. rev-vdW-DF2 made the structures and vibrations, from starts that learned potentials proposed, and r²SCAN+rVV10, optB88-vdW and RPBE are single points on those structures. optB88-vdW is close kin to rev-vdW-DF2, so their agreement shows little. RPBE has no dispersion, so it binds large fragments too weakly, to the slab and to each other. A star marks what is adsorbed. Energies are electronic, with no zero-point energy unless they say so. PET-MAD ran with D3 dispersion. The slab is Ir48Si48, with its lowest 48 atoms held, in a cell of 1.57 nm² by 27.5 Å, with a dipole correction. Its k-mesh is 2×2 shifted for structures and 2×2 shifted for energies, which are extrapolated from a Gaussian smearing of 0.2 eV. Each energy had a search for lower electronic states. rev-vdW-DF2's also tested for a magnet, and the other methods have spin only where it found one. In a bond or a structure the slab's atoms are marked (s) and the layer's (l), and z is from the slab's highest atom under the layer alone. Atoms count as bonded within 1.22 times the sum of their covalent radii plus 0.1 Å, and hollows of different stacking aren't told apart. Wavenumbers are with the slab held still, so by the reduced mass the stretch of a bond to one of its atoms is too low, by up to about half where that atom is much the lighter. The layer is held still too, so the stretch of a heavy atom's bond to one of its light atoms can be several times too low. The layer serves as the surface. Its atoms stay near their places in the lowest arrangement found in which all touch the slab, and none of the slab's moves by over about 1.8 Å. Each energy is taken against that layer alone. Whatever the equation names is added to the whole layer. Whether such a layer would form, or last at a process's temperature, isn't tested here.", "the_layer_alone_in_rev-vdW-DF2": {"copies_by_their_bonds": {"Si to 2 Ir and 1 Si": 7, "Si to 1 Si": 7, "Si to 1 Ir and 1 Si": 6, "Si to 1 Ir and 2 Si": 3, "Si to 2 Ir": 1}, "contacts_of_bonding_length_between_copies": {"Si–Si": 36}}, "known_errors": ["Against 9 binding energies of H, O and small molecules on Ru, Rh and Ir, derived from measurements, the mean absolute error was 0.33 eV (29% of the mean size) in rev-vdW-DF2, 0.49 (43%) in r²SCAN+rVV10, 0.33 (29%) in optB88-vdW and 0.29 (25%) in RPBE. In rev-vdW-DF2, all of them were too strong. RPBE's error is mostly that of NH₃ and two alkanes, which it binds too weakly or not at all. In rev-vdW-DF2, 7 differences between them of over 0.2 eV (0.61 on average) were 25% off, and 100% had the right sign. So rev-vdW-DF2 missed our pass mark (0.2 eV and 25%, with differences under 50% off and 85% right in sign). Trends between faces are barely tested. No measured case had a halogen, a precursor or a large ligand, or was on Mo or a compound.", "That check is of clean faces. Among spectators only two values were checked, water's binding among O on Ru and CO's barrier to burning among O on Rh (with 0.44 of a layer, against the measured 0.5), and the mean absolute error was 0.18 eV (20% of the mean size) in rev-vdW-DF2, 0.33 (37%) in r²SCAN+rVV10, 0.18 (21%) in optB88-vdW and 0.27 (30%) in RPBE. These are too few for a pass.", "A lower arrangement may exist. A fragment that is no step's reactant has seldom had such a start.", "Of 161 random states and tops on covered faces, a search twice as long from another seed found one lower by over 0.1 eV for 29 (18%), by 1.12 eV at most, and only a higher one for 25. It found one for 1 of the 2 that had none.", "In 14 random cases with no spin in the narrower cells, VASP's r²SCAN+rVV10 gave the saddles' heights over their two ends within 0.008 eV of this program's on average (1.0% of their mean size), and 0.04 eV at worst."], "search": "The learned potential PET-MAD relaxed 112 starts, and then 64 changes to the lowest. Another learned potential relaxed the lowest again, with more starts. DFT relaxed 5 of the proposed structures.", "reaction": "CH2CCH2(g) → CH2CCH2*", "its_energy_eV": {"covered": {"rev-vdW-DF2": -2.47, "r²SCAN+rVV10": -2.97, "optB88-vdW": -2.44, "RPBE": -1.39, "range": "1.58 eV, 68% of their mean size (0.53 eV without RPBE)", "signs": "agree"}, "clean": {"rev-vdW-DF2": -1.9, "r²SCAN+rVV10": -2.34, "optB88-vdW": -1.69, "RPBE": -0.93}}, "rise_from_the_clean_face_eV": {"rev-vdW-DF2": -0.57, "r²SCAN+rVV10": -0.64, "optB88-vdW": -0.75, "RPBE": -0.46, "range": "0.29 eV, 48% of their mean size (0.18 eV without RPBE)", "signs": "agree"}, "in_rev-vdW-DF2": {"bonded": "C to 1 Si (×2); C to 2 Si", "bonded_on_the_clean_face": "C to 1 Ir; C to 1 Ir and 1 Si; C to 1 Si", "bonds_to_the_slab_Å": {"C1–Si(l)": [1.99], "C4–Si(l)": [1.92, 1.95], "C5–Si(l)": [1.92]}, "own_bonds_Å": {"C1–H2": 1.1, "C1–H3": 1.1, "C1–C4": 1.56, "C4–C5": 1.55, "C5–H6": 1.1, "C5–H7": 1.11}, "bader_charge_e": -2.39, "bader_charges_e": {"C1": -0.61, "H2": 0.01, "H3": 0.03, "C4": -1.23, "C5": -0.63, "H6": 0.02, "H7": 0.02}, "work_function_eV": {"the_layer_alone": 4.74, "with_it": 4.42}, "structure_Å": "C1 0.00 0.00 3.09; H2 -0.89 -0.47 3.55; H3 0.57 0.48 3.91; C4 0.94 -1.02 2.37; C5 1.97 -1.71 3.30; H6 1.48 -2.40 4.01; H7 2.53 -0.97 3.90; Si(l) -0.50 1.48 1.85; Si(l) 1.67 0.13 1.03; Si(l) -0.03 -2.36 1.35; Si(l) 3.19 -2.62 2.12"}, "doubts": ["Some of these results are doubtful; see the notes after them."], "notes_on_the_results": {"doubts": ["CH2CCH2* moves an atom of the slab or the layer by 1.36 Å, so it doesn't simply lie on the face as that was cut.", "The layer itself may not last. In rev-vdW-DF2 a structure of it in which a copy rose out of contact with the slab lay 0.23 eV lower, and was set aside."]}, "run_times": ["a search for a fragment's layers with the learned potential PET-MAD (132 atoms): 5,184 s on 16 vCPUs (AMD EPYC).", "anneals by molecular dynamics, and relaxations with a learned potential, and not DFT (120 atoms): 86 s on one shared H100.", "relaxations with a learned potential, and not DFT, 2 runs (120 to 127 atoms): 2 to 28 s each on one shared H100.", "rev-vdW-DF2 relaxation of a slab in our DFT code, 10 runs (120 to 127 atoms): 141 to 581 s each on 16 vCPUs (AMD EPYC, Intel Xeon).", "rev-vdW-DF2 single point on a slab in our DFT code, with a search for lower electronic states, 4 runs (120 to 127 atoms): 59 to 459 s each on 16 vCPUs (AMD EPYC, Intel Xeon).", "a search for a fragment's poses with the learned potential PET-MAD (127 atoms): 857 s on 16 vCPUs (AMD EPYC).", "r²SCAN+rVV10 single point on a slab in our DFT code, with a search for lower electronic states, 2 runs (120 to 127 atoms): 219 to 368 s each on 16 vCPUs (AMD EPYC, Intel Xeon).", "optB88-vdW single point on a slab in our DFT code, with a search for lower electronic states, 2 runs (120 to 127 atoms): 71 to 98 s each on 16 vCPUs (AMD EPYC, Intel Xeon).", "RPBE single point on a slab in our DFT code, with a search for lower electronic states, 2 runs (120 to 127 atoms): 42 to 157 s each on 16 vCPUs (AMD EPYC, Intel Xeon).", "rev-vdW-DF2 force constants of an adsorbate by finite differences in our DFT code, 2 runs (127 atoms): 499 to 857 s each on 16 vCPUs (AMD EPYC)."]}